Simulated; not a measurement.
{"material": "amorphous SiO₂/largely crystalline HfO₂ with an oxide layer of 75% Sc and 25% Ta", "family": "dipole layers between amorphous silica and largely crystalline hafnia", "design": {"dopant": "Ta", "codopant": "Sc", "share": 75}, "added_cations_1e14_per_cm2": {"Sc": 5.44, "Ta": 1.81}, "method": "Learned potentials made this structure. NEP89 quenched the two films, and PET-MAD relaxed them, and then, with every mass set to 25 u, melted the middle of the stack at 5000 K, held it at 3200 K for 4.5 ps, cooled it to 1400 K in 9 ps and then to 100 K, and relaxed it. r²SCAN at 500 eV (PAW, Γ point, dipole correction) then relaxed it for up to 12 steps, towards 0.12 eV/Å. Atoms tagged 0 stayed where the potentials put them, and those tagged 2 moved as one body. The undoped stacks' and crystalline oxides' values were calculated beforehand in the DFT code, with the same PAW files. A threshold shift is the vacuum step of a blank, which is the same stack with a layer of HfO₂, less this stack's.", "check_against_measurements": "This method missed its check: for six elements, differences between mean shifts were 0.32 V off, where 0.25 was allowed and predicting no change gives 0.44. That supports a large change's direction, and not its size. The other quantities are unchecked. Measured with Sc alone, in other stacks: −0.05 V for a whole film of its oxide, with fixed charge taken out (Adachi et al., ECS Transactions 11(4), 157, 2007).", "limits": "There is no silicon channel, gate metal or fixed charge, and the layer was put at the interface by hand. The potentials have no explicit long-range electrostatics. PET-MAD's energies favour large dipoles more than r²SCAN's do, so it probably exaggerates differences between layers. The slab's free faces can set its gap. The melt's height is fixed by an assumed volume for each oxide, which the added thickness mostly repeats.", "note": "This is one small glass. Its step scatters from glass to glass by 0.6 to 1.2 V, depending on the layer, so only the mean of many is a prediction. A state's shares are as the DFT code divides it among the atoms, and another division would give other shares.", "zero_of_the_shifts": "The blank only adds HfO₂ to HfO₂, which should shift nothing, yet its vacuum step lies 0.26 ± 0.05 V from that of the stack with no layer, for an unknown cause. So the zero of these shifts is unsure by about that much, and those from the blank were mostly more negative than the measured ones. This layer's mean shift is negative from the blank and positive from the stack with no layer, so the calculation doesn't show which way it moves a threshold.", "threshold_shift_of_all_cells_V": {"mean": -0.131, "standard_error": 0.081, "cells": 126, "mean_from_the_stack_with_no_layer": 0.129}, "r2SCAN": {"vacuum_step_hafnia_less_silica_eV": -0.318, "slab_gap_eV": 3.861, "highest_filled_state_shares": {"O": 0.95, "Si": 0.0, "Hf": 0.05, "Sc": 0.0, "Ta": 0.0}, "lowest_empty_state_shares": {"O": 0.33, "Si": 0.0, "Hf": 0.25, "Sc": 0.36, "Ta": 0.05}, "threshold_shift_V": -0.972, "largest_force_left_eV_per_angstrom": 0.106, "dopants": {"Sc": {"effective_coordination_number": 4.67, "oxygen_bond_angstrom": 2.067, "share_of_its_oxygens_on_Si": 0.43, "share_of_its_oxygens_on_Hf": 0.57}, "Ta": {"effective_coordination_number": 4.91, "oxygen_bond_angstrom": 1.963, "share_of_its_oxygens_on_Si": 0.08, "share_of_its_oxygens_on_Hf": 0.83}}, "Si_O_Si_bridges": 40, "oxygens_on_one_Si": 15, "O_O_bonds": 0}, "structure_from_the_learned_potentials": {"cell_angstrom": [10.5, 10.5, 29.0], "elements": "O Si O Si O O O Si Si Si Si O O O O O O O Si O O O O O O O O Si Si O O O Si Si Si Si O O O O O Si O Si Si O O Si O O O Si Si Si O O Si O O O O O O O O O O Si Si O O Si O O O Hf Hf O O O O Hf Hf O O Hf O O O Hf Hf O Hf O O O O O O Hf Hf Hf O Hf Hf O O O O O O O O O Hf Hf Hf O O O O Hf Hf O O O Hf O O Hf O Hf Hf O Hf O O O O Hf O O O O Sc O O Ta Sc O Sc O O Sc O Sc O O Ta O O Sc O O O O", "tags": "0001110010001000011100110010001011000011000011100001111111001111101111101221112211222212211111211122221112111111111222212222221111212121221222221111111111111111111111", "positions_angstrom": [[5.39, 8.342, 5.771], [2.246, 3.444, 5.855], [2.34, 6.485, 7.839], [3.868, 7.582, 10.868], [1.116, 10.204, 16.453], [5.858, 4.156, 14.54], [1.194, 2.421, 5.137], [0.856, 8.887, 6.353], [8.81, 4.091, 9.488], [4.861, 2.137, 6.469], [2.404, 6.354, 6.21], [0.125, 1.775, 7.462], [9.626, 9.14, 10.323], [1.341, 10.381, 5.916], [5.27, 7.155, 8.086], [6.27, 3.005, 6.481], [5.158, 4.375, 8.33], [3.741, 3.36, 10.197], [0.927, 0.842, 15.269], [6.044, 9.927, 17.395], [3.773, 2.955, 5.562], [7.704, 4.504, 8.365], [9.958, 7.642, 14.899], [4.085, 4.251, 12.574], [3.962, 6.274, 5.841], [1.108, 8.76, 7.951], [2.528, 7.996, 10.072], [6.443, 4.4, 7.334], [5.823, 9.786, 6.384], [7.312, 9.922, 5.796], [7.48, 0.21, 10.242], [1.628, 7.661, 5.615], [3.465, 4.602, 11.15], [7.434, 1.756, 10.716], [0.986, 2.712, 8.442], [5.941, 8.342, 8.942], [6.418, 5.698, 6.342], [5.719, 9.681, 8.013], [0.982, 2.347, 15.96], [3.894, 7.854, 12.472], [4.353, 1.982, 8.02], [0.433, 1.247, 5.959], [5.031, 0.62, 5.911], [8.786, 10.09, 6.348], [0.843, 3.427, 10.794], [5.139, 8.414, 10.33], [1.826, 7.606, 14.004], [1.553, 7.498, 8.852], [9.752, 8.802, 6.085], [9.444, 0.815, 5.496], [1.853, 4.984, 5.52], [4.346, 4.403, 14.137], [3.429, 7.5, 13.956], [3.579, 1.511, 14.842], [10.338, 3.221, 11.962], [10.082, 0.589, 14.454], [0.412, 6.835, 13.871], [6.092, 2.416, 10.057], [0.121, 3.906, 9.089], [8.699, 10.322, 7.964], [7.541, 8.241, 9.259], [8.771, 5.148, 10.691], [9.108, 3.375, 14.607], [0.28, 6.717, 9.4], [1.44, 2.168, 9.913], [2.088, 3.343, 7.454], [4.081, 5.992, 10.656], [8.431, 9.684, 9.437], [4.886, 2.989, 9.168], [8.614, 2.546, 9.876], [2.227, 0.854, 14.251], [5.295, 6.881, 6.484], [7.644, 9.368, 19.273], [7.659, 0.571, 23.859], [7.331, 9.321, 22.045], [5.224, 5.895, 19.674], [10.464, 4.097, 16.074], [3.663, 1.304, 16.443], [10.1, 0.576, 23.808], [4.802, 9.328, 21.849], [3.542, 10.25, 19.268], [3.152, 3.107, 17.291], [0.968, 4.071, 22.334], [2.408, 4.07, 23.861], [4.849, 7.576, 23.807], [8.804, 5.821, 23.434], [8.454, 3.682, 19.883], [7.659, 4.071, 23.863], [2.081, 2.321, 22.046], [10.156, 2.498, 19.577], [5.789, 9.976, 15.366], [3.456, 3.198, 14.839], [6.522, 4.602, 16.388], [5.907, 0.802, 20.104], [2.409, 0.57, 23.86], [6.885, 2.919, 17.341], [8.036, 6.08, 13.742], [0.642, 0.678, 20.192], [7.331, 2.323, 22.047], [3.553, 5.821, 23.435], [3.554, 9.32, 23.434], [6.218, 4.073, 22.336], [0.428, 5.283, 14.383], [8.684, 5.307, 18.592], [9.388, 8.596, 19.977], [2.081, 9.321, 22.046], [5.935, 4.097, 20.31], [6.7, 5.498, 18.326], [10.207, 9.399, 18.351], [0.792, 4.376, 19.971], [10.376, 6.312, 17.789], [8.455, 5.396, 16.393], [2.026, 2.074, 18.685], [3.766, 5.944, 14.499], [6.797, 2.552, 19.25], [0.967, 0.571, 22.335], [8.805, 2.322, 23.436], [10.1, 4.077, 23.805], [10.054, 2.328, 21.85], [4.778, 7.666, 18.239], [7.659, 7.571, 23.86], [0.968, 7.572, 22.332], [8.804, 9.321, 23.435], [2.408, 7.57, 23.858], [10.052, 9.33, 21.849], [10.052, 5.83, 21.849], [5.456, 9.331, 19.322], [4.465, 4.81, 16.907], [8.624, 1.324, 18.788], [3.981, 6.799, 16.728], [2.081, 5.82, 22.046], [8.145, 10.235, 17.516], [6.218, 7.571, 22.334], [3.282, 5.686, 19.228], [6.218, 0.571, 22.334], [10.318, 6.676, 12.387], [7.331, 5.82, 22.048], [10.1, 7.576, 23.805], [6.161, 6.678, 15.942], [3.554, 2.32, 23.436], [4.803, 2.327, 21.852], [4.849, 4.075, 23.807], [4.849, 0.573, 23.806], [4.802, 5.83, 21.851], [0.237, 8.183, 16.752], [2.115, 7.339, 17.269], [4.575, 2.715, 18.696], [7.83, 7.238, 15.187], [3.794, 1.633, 20.052], [4.105, 8.358, 15.17], [9.316, 4.677, 12.984], [1.74, 4.597, 17.223], [4.881, 0.818, 14.2], [1.665, 0.057, 18.521], [7.621, 1.902, 12.293], [8.449, 1.575, 14.103], [7.488, 0.561, 15.642], [6.922, 8.699, 14.379], [1.428, 5.916, 18.94], [0.897, 7.427, 20.072], [8.54, 8.437, 16.671], [9.453, 7.189, 10.656], [9.829, 3.588, 17.857], [8.678, 6.853, 19.792], [1.844, 4.636, 11.157], [5.977, 7.618, 20.322]]}, "structure_after_r2SCAN": {"cell_angstrom": [10.5, 10.5, 29.0], "elements": "O Si O Si O O O Si Si Si Si O O O O O O O Si O O O O O O O O Si Si O O O Si Si Si Si O O O O O Si O Si Si O O Si O O O Si Si Si O O Si O O O O O O O O O O Si Si O O Si O O O Hf Hf O O O O Hf Hf O O Hf O O O Hf Hf O Hf O O O O O O Hf Hf Hf O Hf Hf O O O O O O O O O Hf Hf Hf O O O O Hf Hf O O O Hf O O Hf O Hf Hf O Hf O O O O Hf O O O O Sc O O Ta Sc O Sc O O Sc O Sc O O Ta O O Sc O O O O", "tags": "0001110010001000011100110010001011000011000011100001111111001111101111101221112211222212211111211122221112111111111222212222221111212121221222221111111111111111111111", "positions_angstrom": [[5.39, 8.342, 5.771], [2.246, 3.444, 5.855], [2.34, 6.485, 7.839], [3.852, 7.608, 10.857], [0.83, 10.298, 16.43], [5.598, 4.193, 14.551], [1.194, 2.421, 5.137], [0.856, 8.887, 6.353], [8.803, 4.086, 9.484], [4.861, 2.137, 6.469], [2.404, 6.354, 6.21], [0.125, 1.775, 7.462], [9.619, 9.149, 10.322], [1.341, 10.381, 5.916], [5.27, 7.155, 8.086], [6.27, 3.005, 6.481], [5.158, 4.375, 8.33], [3.702, 3.392, 10.16], [0.644, 0.944, 15.262], [5.694, 10.018, 17.326], [3.773, 2.955, 5.562], [7.704, 4.504, 8.365], [9.708, 7.744, 14.845], [3.975, 4.262, 12.531], [3.962, 6.274, 5.841], [1.108, 8.76, 7.951], [2.543, 8.039, 10.026], [6.443, 4.4, 7.334], [5.823, 9.786, 6.384], [7.312, 9.922, 5.796], [7.467, 0.218, 10.235], [1.628, 7.661, 5.615], [3.411, 4.64, 11.102], [7.404, 1.771, 10.682], [0.986, 2.712, 8.442], [5.941, 8.342, 8.942], [6.418, 5.698, 6.342], [5.719, 9.681, 8.013], [0.683, 2.445, 15.961], [3.768, 7.9, 12.446], [4.353, 1.982, 8.02], [0.433, 1.247, 5.959], [5.031, 0.62, 5.911], [8.786, 10.09, 6.348], [0.802, 3.46, 10.794], [5.154, 8.411, 10.34], [1.607, 7.678, 13.908], [1.553, 7.498, 8.852], [9.752, 8.802, 6.085], [9.444, 0.815, 5.496], [1.853, 4.984, 5.52], [4.101, 4.456, 14.105], [3.208, 7.552, 13.9], [3.286, 1.607, 14.798], [10.277, 3.31, 11.947], [9.795, 0.668, 14.457], [0.182, 6.917, 13.856], [6.068, 2.421, 10.025], [0.121, 3.906, 9.089], [8.699, 10.322, 7.964], [7.543, 8.252, 9.24], [8.7, 5.154, 10.664], [8.867, 3.464, 14.56], [0.29, 6.72, 9.422], [1.411, 2.184, 9.93], [2.088, 3.343, 7.454], [4.066, 6.021, 10.633], [8.432, 9.7, 9.44], [4.86, 3.0, 9.163], [8.601, 2.538, 9.847], [1.925, 0.958, 14.224], [5.295, 6.881, 6.484], [7.264, 9.48, 19.223], [7.232, 0.696, 23.822], [6.904, 9.446, 22.009], [4.863, 6.008, 19.635], [10.146, 4.215, 16.083], [3.369, 1.418, 16.399], [9.672, 0.701, 23.771], [4.375, 9.452, 21.813], [3.166, 10.335, 19.218], [2.807, 3.198, 17.262], [0.541, 4.196, 22.298], [1.981, 4.194, 23.824], [4.422, 7.7, 23.771], [8.377, 5.946, 23.398], [8.069, 3.791, 19.86], [7.232, 4.196, 23.826], [1.654, 2.446, 22.01], [9.752, 2.59, 19.555], [5.488, 10.048, 15.304], [3.149, 3.288, 14.766], [6.206, 4.706, 16.388], [5.512, 0.903, 20.069], [1.982, 0.695, 23.824], [6.541, 3.017, 17.325], [7.833, 6.157, 13.681], [0.232, 0.772, 20.15], [6.904, 2.447, 22.011], [3.126, 5.945, 23.399], [3.127, 9.444, 23.398], [5.791, 4.197, 22.299], [0.185, 5.379, 14.396], [8.341, 5.413, 18.59], [9.013, 8.742, 19.932], [1.654, 9.446, 22.009], [5.549, 4.213, 20.269], [6.37, 5.62, 18.302], [9.815, 9.529, 18.286], [0.392, 4.514, 19.93], [10.035, 6.403, 17.736], [8.147, 5.469, 16.359], [1.695, 2.157, 18.661], [3.502, 5.991, 14.424], [6.407, 2.656, 19.229], [0.54, 0.696, 22.298], [8.378, 2.446, 23.399], [9.672, 4.201, 23.768], [9.626, 2.453, 21.814], [4.45, 7.758, 18.156], [7.232, 7.696, 23.823], [0.542, 7.696, 22.296], [8.377, 9.446, 23.398], [1.981, 7.694, 23.822], [9.626, 9.455, 21.812], [9.625, 5.955, 21.812], [5.088, 9.429, 19.248], [4.136, 4.904, 16.873], [8.239, 1.424, 18.759], [3.612, 6.878, 16.694], [1.654, 5.944, 22.009], [7.794, 10.331, 17.473], [5.791, 7.696, 22.298], [2.927, 5.814, 19.179], [5.791, 0.695, 22.297], [10.137, 6.712, 12.361], [6.904, 5.945, 22.012], [9.673, 7.701, 23.769], [5.868, 6.752, 15.853], [3.127, 2.445, 23.4], [4.376, 2.452, 21.815], [4.422, 4.2, 23.771], [4.422, 0.697, 23.77], [4.375, 5.954, 21.814], [-0.105, 8.29, 16.716], [1.763, 7.451, 17.238], [4.218, 2.81, 18.667], [7.534, 7.316, 15.12], [3.419, 1.719, 20.012], [3.83, 8.419, 15.134], [9.124, 4.73, 12.964], [1.415, 4.708, 17.199], [4.58, 0.898, 14.152], [1.299, 0.156, 18.494], [7.525, 1.978, 12.249], [8.181, 1.657, 14.116], [7.171, 0.638, 15.601], [6.634, 8.778, 14.303], [1.066, 6.039, 18.916], [0.521, 7.56, 20.019], [8.21, 8.534, 16.589], [9.38, 7.194, 10.604], [9.483, 3.672, 17.838], [8.318, 6.999, 19.727], [1.795, 4.692, 11.089], [5.578, 7.741, 20.278]]}, "run_times": ["melt and quench of 2 cells with the learned potential PET-MAD, 64 runs (166 atoms): 2,144 to 5,477 s each on 4 vCPUs (AMD EPYC, Intel Xeon).", "r²SCAN relaxation, 127 runs (166 atoms): 121 to 1,001 s each on 16 vCPUs (AMD EPYC, Intel Xeon).", "HSE06 single point, 4 runs (166 atoms): 422 to 528 s each on 16 vCPUs (AMD EPYC)."]}